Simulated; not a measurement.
{"formula": "Mg3RhAg2", "space_group": "P4/mmm", "property": "Bader charges", "method": {"name": "r²SCAN, with Bader's analysis of the density", "program": "our DFT code", "known_error": "In our tests on over 100 crystals, our DFT code's and VASP's mean charges of an element differed by 0.01 e in the median, and by about 0.3 e at most, in perchlorates, where our DFT code's match a calculation with all the electrons."}, "notes": ["A Bader charge is not an oxidation state: in a salt it's usually smaller, and in an alloy it also counts how the atoms share the space.", "Our own script averages the atoms' charges, and gives any maximum of the density on a bond between two like atoms of a non-metal or metalloid to those atoms.", "Electrons between the atoms, as in an electride, count as an atom's unless the density has a maximum there."], "structure": {"cell": {"a": 3.173, "c": 10.07}, "sites": [["Mg", "1a", 0, 0, 0], ["Mg", "2g", 0, 0, 0.3551], ["Rh", "1d", 0.5, 0.5, 0.5], ["Ag", "2h", 0.5, 0.5, 0.1786]], "relaxed_in": "r²SCAN", "starting_structure": "a calculated one from the Alexandria database"}, "values": {"mean_charges_e": {"Mg": 1.56, "Rh": -2.0, "Ag": -1.34}, "mean_basin_volumes_Å3": {"Mg": 5.9, "Rh": 27.5, "Ag": 28.1}}, "ground_state": {"method": "r²SCAN", "program": "our DFT code", "energy_above_hull_meV_per_atom": 1, "magnetic_order": "none"}, "run_times": {"this_property": ["Our DFT code, r²SCAN single point with Bader charges (6 atoms, 864 k-points): 11 s on 4 vCPUs (AMD EPYC)."]}}